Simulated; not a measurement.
{"formula": "Sc6MgSb2", "space_group": "P-62m", "property": "plasma frequency and Fermi velocity", "method": {"name": "r²SCAN", "program": "The DFT code and BoltzTraP2 26.3.1", "known_error": "In our tests on 28 metals, its plasma frequencies missed the measured ones by 13% in the median and were mostly too high, most of all in the magnets Fe and FeSn, at 1.7 and 2.6 times the measured."}, "notes": ["BoltzTraP2 interpolated the bands from 108 irreducible k-points. The sums over the Fermi surface are at 300 K, without spin–orbit coupling. The plasma frequency is Drude's, unscreened. All electrons are taken to have one mean free path λ, which isn't calculated. Correlations that make electrons heavier are left out."], "values": {"plasma_frequency_eV": 1.99, "rms_fermi_velocity_1e5_m_per_s": 2.2, "resistivity_times_mean_free_path_1e-16_ohm_m2": 30.0, "lowest_plasma_frequency_eV": 1.46, "highest_plasma_frequency_eV": 2.76, "resistivity_times_mean_free_path_along_best_axis_1e-16_ohm_m2": 16.5, "resistivity_times_mean_free_path_along_worst_axis_1e-16_ohm_m2": 51.1}, "structure": {"cell": {"a": 7.881, "c": 3.958}, "sites": [["Sc", "3f", 0.3983, 0, 0], ["Sc", "3g", 0.7315, 0, 0.5], ["Mg", "1a", 0, 0, 0], ["Sb", "2d", "1/3", "2/3", 0.5]], "relaxed_in": "r²SCAN", "starting_structure": "a calculated one from the Alexandria database"}, "ground_state": {"method": "r²SCAN", "program": "dft", "energy_above_hull_meV_per_atom": 102, "magnetic_order": "none"}, "notes_on_the_results": {"notes": ["The plasma frequency is 1.46 eV in the ab plane and 2.76 along c, with a root mean square of 1.99. On their own k-mesh, these sums have 0.74 states per eV and atom at the Fermi level.", "The resistivity times λ is 51.1 × 10⁻¹⁶ Ω m² in the ab plane and 16.5 along c, with a harmonic mean of 30.0."]}, "run_times": {"this_property": ["r²SCAN single point with band energies (9 atoms, 250 k-points, bands at 49 k-points): 31 s on 4 vCPUs (Intel Xeon).", "r²SCAN single point with band energies, 2 runs (9 atoms, 250 k-points): 12 s (bands at 320 k-points) and 40 s (bands at 108 k-points) on 16 vCPUs.", "BoltzTraP2, band interpolation and Boltzmann transport, 2 runs (9 atoms, 8 bands): 4 s (49 irreducible k-points) and 4 s (108 irreducible k-points) on 4 vCPUs (AMD EPYC).", "Together these used 16 vCPU-minutes."]}}